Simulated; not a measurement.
{"formula": "Tb5Ir4Ge10", "space_group": "P4/mbm", "property": "Mössbauer parameters", "of": {"nucleus": "193Ir"}, "method": {"name": "r²SCAN", "program": "our DFT code", "known_error": "These runs use's own PAW data, which differ from the ground state's."}, "notes": ["Spin–orbit coupling is left out, which can move the gradients at and beside Ir. In our tests it moved some heavy elements' by next to nothing, and Bi's in Bi₂Se₃ by over half.", "Where the asymmetry is near 1, the signs and Vzz's axis say little.", "The remaining notes are on the crystal's structure and ground state.", "Tb is calculated as trivalent, with its 4f electrons held in the core, so their moment and levels are left out. Its PAW file is pslibrary's, regenerated with an added f projector that was set by agreement with VASP.", "The ground state's values with spin–orbit coupling are our DFT code's without it, plus the changes that VASP finds in r²SCAN, since our DFT code can't add it with our PAW files that hold 4f electrons in the core."], "values": {"sites": {"Ir": {"isomer_shift_mm_per_s": -0.09, "quadrupole_splitting_mm_per_s": -1.54, "Vzz_1e21_V_per_m2": -8.84, "asymmetry": 0.92, "Vzz_axis": "at right angles to c"}}}, "structure": {"cell": {"a": 12.97, "c": 4.332}, "sites": [["Tb", "2a", 0, 0, 0], ["Tb", "4h", 0.1148, 0.6148, 0.5], ["Tb", "4h", 0.326, 0.826, 0.5], ["Ir", "8i", 0.0202, 0.2452, 0], ["Ge", "4g", 0.4327, 0.9327, 0], ["Ge", "8i", 0.1635, 0.7993, 0], ["Ge", "8j", 0.0046, 0.157, 0.5]], "relaxed_in": "r²SCAN", "starting_structure": "a calculated one from the Materials Project"}, "ground_state": {"method": "r²SCAN", "program": "our DFT code", "energy_above_hull_meV_per_atom": 8, "magnetic_order_without_4f_moments": "none"}, "notes_on_the_results": {"notes": ["The parameters are for atoms at rest. Velocities are for the γ ray of 73 keV. The splitting has the sign of eQVzz, for the ground level's tabulated quadrupole moment Q of +751 mb (Stone, IAEA, INDC(NDS)-0833, 2021).", "By Löwdin's projections in our DFT code, Ir's d orbitals hold 8.08 electrons, and dxy + dx²−y² − (dxz + dyz)/2 − dz² is −0.06, with z along the axis of Vzz. These counts move charge from anions to cations, so they compare only between sites with like neighbours, and to about 0.03 electron. A positive imbalance makes Vzz more positive, but uneven p orbitals, which aren't counted, often outweigh it.", "The isomer shift is against Ir metal, from the density at the nucleus by a straight line that is fitted to the measured shifts of 7 sites. So few sites make the known error itself unsure, and five of them are complex ions, which we calculated in salts of our own choice. Any hyperfine field from the 4f moments of Tb is left out."]}, "run_times": {"this_property": ["Our DFT code, r²SCAN single point with electric field gradients (38 atoms, 144 k-points): 2.2 min on 4 vCPUs (Intel Xeon).", "Our DFT code, r²SCAN single point with electric field gradients on a coarser k-mesh as a check (38 atoms, 80 k-points): 2.5 min on 4 vCPUs (Intel Xeon).", "Our DFT code, r²SCAN single point (38 atoms, 126 k-points): 97 s on 16 vCPUs (Intel Xeon).", "Together these used 45 vCPU-minutes."]}}